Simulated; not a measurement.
{"formula": "KCd3Cl7·4H2O", "space_group": "P2_1/m", "property": "electric field gradients and quadrupole couplings", "method": {"name": "r²SCAN+rVV10", "program": "dft", "known_error": "In our tests on 74 crystals, 83 quadrupole couplings of various elements lay typically 10% from the measured ones, and within 25% four times in five, though small ones can be far off."}, "notes": ["The gradients are for atoms at rest. Vzz is the tensor's principal value of largest size. A coupling is the size of eQVzz/h, for the isotope's tabulated quadrupole moment Q (Stone, IAEA, INDC(NDS)-0833, 2021). A site's number counts its element's sites in the structure's order.", "Our tests had no ²H. Where water or a CH₃, NH₃ or NH₄ group turns, a measured coupling is an average, and can be far smaller.", "The remaining notes are on the crystal's structure and ground state.", "The gap in r²SCAN+rVV10 is typically 20 to 30% too narrow, by our tests."], "caution": "Some of these results are doubtful; see the notes after them.", "values": {"sites": {"K": {"Vzz_1e21_V_per_m2": -1.03, "asymmetry": 0.41, "isotope": "39K", "quadrupole_coupling_size_MHz": 1.49, "highest_NQR_line_MHz": 0.768}, "Cd1": {"Vzz_1e21_V_per_m2": 4.79, "asymmetry": 0.87}, "Cd2": {"Vzz_1e21_V_per_m2": 1.8, "asymmetry": 0.8}, "O1": {"Vzz_1e21_V_per_m2": -12.5, "asymmetry": 0.89, "isotope": "17O", "quadrupole_coupling_size_MHz": 7.74, "highest_NQR_line_MHz": 2.08}, "O2": {"Vzz_1e21_V_per_m2": -14.6, "asymmetry": 0.79, "isotope": "17O", "quadrupole_coupling_size_MHz": 9.05, "highest_NQR_line_MHz": 2.48}, "O3": {"Vzz_1e21_V_per_m2": -12.8, "asymmetry": 0.79, "isotope": "17O", "quadrupole_coupling_size_MHz": 7.9, "highest_NQR_line_MHz": 2.16}, "H1": {"Vzz_1e21_V_per_m2": 4.1, "asymmetry": 0.09, "isotope": "2H", "quadrupole_coupling_size_MHz": 0.283, "highest_NQR_line_MHz": 0.219}, "H2": {"Vzz_1e21_V_per_m2": 3.04, "asymmetry": 0.12, "isotope": "2H", "quadrupole_coupling_size_MHz": 0.21, "highest_NQR_line_MHz": 0.164}, "H3": {"Vzz_1e21_V_per_m2": 4.05, "asymmetry": 0.11, "isotope": "2H", "quadrupole_coupling_size_MHz": 0.28, "highest_NQR_line_MHz": 0.218}, "H4": {"Vzz_1e21_V_per_m2": 3.79, "asymmetry": 0.1, "isotope": "2H", "quadrupole_coupling_size_MHz": 0.262, "highest_NQR_line_MHz": 0.203}, "H5": {"Vzz_1e21_V_per_m2": 3.03, "asymmetry": 0.12, "isotope": "2H", "quadrupole_coupling_size_MHz": 0.209, "highest_NQR_line_MHz": 0.164}, "Cl1": {"Vzz_1e21_V_per_m2": 10.4, "asymmetry": 0.28, "Vzz_axis": "along b", "isotope": "35Cl", "quadrupole_coupling_size_MHz": 20.5, "highest_NQR_line_MHz": 10.4}, "Cl2": {"Vzz_1e21_V_per_m2": -7.59, "asymmetry": 0.34, "Vzz_axis": "at 89° to the line to its nearest atom, an H", "isotope": "35Cl", "quadrupole_coupling_size_MHz": 15.0, "highest_NQR_line_MHz": 7.64}, "Cl3": {"Vzz_1e21_V_per_m2": -5.59, "asymmetry": 0.76, "Vzz_axis": "at 21° to the line to its nearest atom, an H", "isotope": "35Cl", "quadrupole_coupling_size_MHz": 11.0, "highest_NQR_line_MHz": 6.03}, "Cl4": {"Vzz_1e21_V_per_m2": -2.05, "asymmetry": 0.59, "Vzz_axis": "at 68° to its shortest bond (to Cd)", "isotope": "35Cl", "quadrupole_coupling_size_MHz": 4.04, "highest_NQR_line_MHz": 2.14}}}, "structure": {"cell": {"a": 6.636, "b": 15.994, "c": 6.87, "beta": 91.26}, "sites": [["K", "2e", 0.041, 0.25, 0.6704], ["Cd", "2a", 0, 0, 0], ["Cd", "4f", 0.4955, 0.0956, 0.8305], ["O", "2e", 0.4751, 0.25, 0.3407], ["O", "2e", 0.8781, 0.25, 0.3074], ["O", "4f", 0.3164, 0.1248, 0.5472], ["H", "2e", 0.4188, 0.25, 0.2093], ["H", "2e", 0.623, 0.25, 0.3249], ["H", "4f", 0.0802, 0.7024, 0.7694], ["H", "4f", 0.2735, 0.0755, 0.4737], ["H", "4f", 0.3877, 0.1621, 0.4566], ["Cl", "2e", 0.6174, 0.25, 0.8481], ["Cl", "4f", 0.1778, 0.1415, 0.0333], ["Cl", "4f", 0.1751, 0.55, 0.3293], ["Cl", "4f", 0.3315, 0.5561, 0.8265]], "relaxed_in": "r²SCAN+rVV10", "starting_structure": "a measured one from the Crystallography Open Database"}, "ground_state": {"method": "r²SCAN+rVV10", "program": "dft", "energy_above_hull_meV_per_atom": 0, "magnetic_order": "none"}, "notes_on_the_results": {"notes": ["By Löwdin's projections, Cl1's p orbital along the axis of Vzz holds 1.83 electrons, and the two across it 1.95 each on average; Cl2's p orbital along the axis of Vzz holds 1.96 electrons, and the two across it 1.86 each on average; Cl3's p orbital along the axis of Vzz holds 1.93 electrons, and the two across it 1.87 each on average. These counts move charge from anions to cations, so they compare only between sites with like neighbours, and to about 0.03 electron. In our tests an imbalance of under 0.2 electron followed the gradient poorly.", "Where the asymmetry is near 1, Vzz's sign and axis say little."]}, "run_times": {"this_property": ["r²SCAN+rVV10 single point with electric field gradients (46 atoms, 60 k-points): 29 s on 16 vCPUs (AMD EPYC).", "r²SCAN+rVV10 single point (46 atoms, 60 k-points): 44 s on 16 vCPUs (AMD EPYC).", "Together these used 19 vCPU-minutes."]}}